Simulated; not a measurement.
{"formula": "InP", "crystal": "InP", "space_group": "F-43m", "property": "how much a point defect lowers the lattice thermal conductivity", "of": {"defect": "C on In's site", "site": "4a (0, 0, 0)", "charge": 1, "unpaired_electrons": 0, "guest's_distance_from_that_site_in_r²SCAN_Å": 0.0, "masses_amu": {"C": 12.0, "In": 114.8}, "1e20_per_cm3_as_percent_of_the_atoms": 0.26}, "series": ["Defects on In's site in InP, at a charge of +1, as scatterers of heat", "C on In's site in InP, at each charge, as a scatterer of heat", "C on In's site in different crystals, at a charge of +1, as a scatterer of heat"], "method": {"programs": "VASP 6.6.1 for the forces, phono3py 4.13 for three-phonon scattering and the Boltzmann equation, FourPhonon 1.3 for four-phonon scattering, and our own scripts for the sum over the three lowest branches, isotope scattering (by Tamura's formula), relaxations, force constants and T-matrix", "steps": ["The defect's spin and starting structure were taken from a separate search of ours in VASP, among several structures. By that search's energies in r²SCAN+rVV10, set against HSE06's band edges, this is its stable charge for Fermi levels from 0 to 0.87 eV above the valence-band top, in a gap of 1.42 eV.", "It was relaxed in r²SCAN in supercells of 64 and 216 sites, and from r²SCAN's structure in HSE06 and in PBEsol in 64, each at that method's own lattice constants, in a uniform background charge. Since one k-point can distort a defect in the small supercell, r²SCAN relaxed it there with 4 symmetric ones, and the force that one alone then leaves was taken out of the other two methods' relaxations. Its distances and stretching constants are given for the large supercell in r²SCAN, and for the small one in the other two.", "In each of those, force constants were calculated for the guest and its first neighbours, and for any far-moved or spin-bearing atoms and their neighbours, by moves of ±0.02 Å, with symmetry used for equivalent atoms. HSE06 and PBEsol take the change from the small supercell to the large one from r²SCAN. Further out, to about 12 Å, the change in the force constants comes from the defect's strain and the pure crystal's third-order constants.", "Each phonon's rate of scattering is the T-matrix's, which holds to all orders for one defect in an endless crystal (after Mingo and others, 2010). It's averaged over the defect's orientations, multiplied by the concentration, and added to the phonon's other rates. A rate that is given for a frequency is a weighted mean over the phonons within about 12% of it, each scaled to it as the fourth power (or within about 20% and as the square, for the pure crystal's). So near a sharp resonance it can be far from the rate at that very frequency. Mass and bonds interfere, so their separate parts don't add up to the whole. A resonance here is a frequency at which one scattering channel's phase shift rises through an odd multiple of π/2, where that channel scatters as strongly as it can. It may be sharp or very broad, and is counted only if the shift goes on by at least 0.1π before it falls back. The shifts are found with the crystal's spectrum smoothed over about 0.2% of its highest frequency, so a resonance that needs a sharper feature of that spectrum, such as a flat band's edge, isn't counted. In 200 tests on coarser grids of frequencies and wavevectors, 96% gave the same result within 3%. In the others the lowest resonance moved by up to 60%, or was found on only one grid.", "The pure crystal was relaxed in each method, at 0 K and with no thermal expansion. HSE06's was relaxed in r²SCAN with the hybrid's change in the forces and stress added, as found in a supercell of 64 atoms.", "Its harmonic force constants come from moving each atom by ±0.02 Å, in r²SCAN in a supercell of 216 atoms. HSE06's and PBEsol's are those, plus the method's own difference from r²SCAN in 64 atoms. Each supercell has one k-point, away from Γ, and a cutoff of 420 eV. The host's In has its d shell in the PAW core. The dipoles' long-range part has VASP's Born charges in PBEsol, and the electronic permittivity in r²SCAN from our DFT code. It's multiplied by 1.01 in HSE06 and 0.87 in PBEsol, as fitted to their distant force constants.", "Its third- and fourth-order constants were fitted to the forces in small, randomly shaken supercells, in r²SCAN and in PBEsol. HSE06 has no fit of its own. It takes r²SCAN's, with the third order multiplied by 1.04, the ratio of the two methods' cubic forces in one shaken supercell.", "The conductivity is the lattice's alone, with three-phonon, four-phonon and natural isotope scattering, and is a mean over directions unless one is named. Relaxation times were summed over a mesh of 29,791 wavevectors, except in the three lowest branches, which our own script summed over 6,000 distinct ones that crowd towards Γ. There the three- and four-phonon rates are interpolated, with the three-phonon ones near Γ calculated on meshes two and four times as fine. For longer waves than were calculated, both are taken to fall as the square of the frequency. What the full solution of the Boltzmann equation adds to the relaxation times' result was taken from a mesh of 9,261 wavevectors, and the tunnelling between branches was added."], "known_error": "This method missed our pass mark against measurements at 300 K. For 11 impurities that give few free carriers, r²SCAN's added thermal resistivity is typically off by a factor of 1.6, either way, where the mark was 1.5. The worst three are off by 2.5 to 3, and the conductivity itself typically by 22%. Of 21 pairs of their samples that differ clearly, 15 are in the right order. A twelfth impurity gave no result. It's much worse for dopants that give free carriers. For five in Si, 3C-SiC and GaN, the measured added resistivity is typically four times r²SCAN's, and can be far more, probably because the carriers' own scattering is left out. So these values aren't those of a crystal with that many free carriers. The change in the force constants is cut off beyond the nearest atoms, in every method alike. Against r²SCAN's own forces for a frozen sound wave, on ten dopants, that put the bonds' part of the scattering off by about 10% in the middle of the acoustic band, and by a typical factor of 1.5 (2.7 at worst) at the lowest frequencies tested, either way. Against published calculations of 12 defects, r²SCAN's added resistivity is within 40% for nine. For three shallow dopants it's about two to four times smaller than theirs, which we haven't explained."}, "results": {"r²SCAN": {"mean_conductivity_at_300_K_without_free_carriers_W_per_m_K": {"pure": 63.4, "1e17 per cm³": 63.2, "1e18 per cm³": 61.5, "1e19 per cm³": 50.0, "1e20 per cm³": 25.1, "1e21 per cm³": 10.2}, "defects_per_cm3_that_lower_it_by": {"a tenth": 3.7e+18, "half": 5.3e+19}, "with_1e20_defects_per_cm3": {"fall_at_300_K_percent": 60, "added_thermal_resistivity_at_300_K_m_K_per_kW": 24, "conductivity_at_300_K_with_part_of_the_scattering_W_per_m_K": {"the change of mass alone": 33.9, "the change of the bonds alone": 28.8}, "other_conductivities_W_per_m_K": {"at 200 K": {"pure": 114, "with_defects": 34.9}, "at 400 K": {"pure": 41.8, "with_defects": 20.0}, "at 600 K": {"pure": 23.1, "with_defects": 14.0}, "with boundaries that limit free paths to 20 nm, at 300 K": {"pure": 5.05, "with_defects": 3.47}, "with boundaries that limit free paths to 100 nm, at 300 K": {"pure": 14.2, "with_defects": 7.19}, "with boundaries that limit free paths to 1000 nm, at 300 K": {"pure": 36.9, "with_defects": 14.4}}, "below_which_half_of_the_heat_is_carried_by_relaxation_times_at_300_K": {"frequency_THz": {"pure": 1.5}, "free_path_nm": {"pure": 620}}, "mean_scattering_rates_of_phonons_at_300_K_per_ns": {"0.5 THz": {"by_the_defects": 0.068, "by_their_mass_alone": 0.039, "by_their_bonds_alone": 0.025, "in_the_pure_crystal": 1.2}, "1 THz": {"by_the_defects": 1.7, "by_their_mass_alone": 0.68, "by_their_bonds_alone": 0.87, "in_the_pure_crystal": 5.0}, "1.5 THz": {"by_the_defects": 18, "by_their_mass_alone": 4.1, "by_their_bonds_alone": 15, "in_the_pure_crystal": 5.9}, "2 THz": {"by_the_defects": 52, "by_their_mass_alone": 17, "by_their_bonds_alone": 51, "in_the_pure_crystal": 20}}}, "lowest_resonance": {"frequency_THz": 3.1}, "the_guest's_neighbours": [{"to": "4 P", "distance_Å": 1.99, "stretching_constant_eV_per_Å2": 3.5}], "In's_neighbours_in_the_pure_crystal": [{"to": "4 P", "distance_Å": 2.58, "stretching_constant_eV_per_Å2": 5.6}], "principal_stiffnesses_against_moving_that_atom_alone_eV_per_Å2": {"C": [10.5, 10.5, 10.5], "In in the pure crystal": [9.1, 9.1, 9.1]}}, "HSE06": {"mean_conductivity_at_300_K_without_free_carriers_W_per_m_K": {"pure": 70.2, "1e17 per cm³": 69.9, "1e18 per cm³": 67.9, "1e19 per cm³": 55.3, "1e20 per cm³": 27.4, "1e21 per cm³": 10.9}, "defects_per_cm3_that_lower_it_by": {"a tenth": 3.7e+18, "half": 5.2e+19}, "with_1e20_defects_per_cm3": {"fall_at_300_K_percent": 61, "added_thermal_resistivity_at_300_K_m_K_per_kW": 22, "conductivity_at_300_K_with_part_of_the_scattering_W_per_m_K": {"the change of mass alone": 36.9, "the change of the bonds alone": 32.1}, "other_conductivities_W_per_m_K": {"at 200 K": {"pure": 124, "with_defects": 37.8}, "at 400 K": {"pure": 46.4, "with_defects": 21.8}, "at 600 K": {"pure": 26.5, "with_defects": 15.6}, "with boundaries that limit free paths to 20 nm, at 300 K": {"pure": 5.17, "with_defects": 3.56}, "with boundaries that limit free paths to 100 nm, at 300 K": {"pure": 14.8, "with_defects": 7.53}, "with boundaries that limit free paths to 1000 nm, at 300 K": {"pure": 39.8, "with_defects": 15.5}}, "below_which_half_of_the_heat_is_carried_by_relaxation_times_at_300_K": {"frequency_THz": {"pure": 1.6}, "free_path_nm": {"pure": 690}}, "mean_scattering_rates_of_phonons_at_300_K_per_ns": {"0.5 THz": {"by_the_defects": 0.061, "by_their_mass_alone": 0.035, "by_their_bonds_alone": 0.024, "in_the_pure_crystal": 1.1}, "1 THz": {"by_the_defects": 1.4, "by_their_mass_alone": 0.59, "by_their_bonds_alone": 0.67, "in_the_pure_crystal": 4.9}, "1.5 THz": {"by_the_defects": 13, "by_their_mass_alone": 3.5, "by_their_bonds_alone": 10, "in_the_pure_crystal": 4.6}, "2 THz": {"by_the_defects": 43, "by_their_mass_alone": 14, "by_their_bonds_alone": 41, "in_the_pure_crystal": 17}}}, "lowest_resonance": {"frequency_THz": 3.2}, "the_guest's_neighbours": [{"to": "4 P", "distance_Å": 1.99, "stretching_constant_eV_per_Å2": 4.1}], "In's_neighbours_in_the_pure_crystal": [{"to": "4 P", "distance_Å": 2.56, "stretching_constant_eV_per_Å2": 5.8}], "principal_stiffnesses_against_moving_that_atom_alone_eV_per_Å2": {"C": [12.1, 12.1, 12.1], "In in the pure crystal": [9.4, 9.4, 9.4]}}, "PBEsol": {"mean_conductivity_at_300_K_without_free_carriers_W_per_m_K": {"pure": 52.4, "1e17 per cm³": 52.3, "1e18 per cm³": 51.0, "1e19 per cm³": 42.2, "1e20 per cm³": 22.5, "1e21 per cm³": 9.67}, "defects_per_cm3_that_lower_it_by": {"a tenth": 4.1e+18, "half": 6.4e+19}, "with_1e20_defects_per_cm3": {"fall_at_300_K_percent": 57, "added_thermal_resistivity_at_300_K_m_K_per_kW": 25, "conductivity_at_300_K_with_part_of_the_scattering_W_per_m_K": {"the change of mass alone": 30.1, "the change of the bonds alone": 25.4}, "other_conductivities_W_per_m_K": {"at 200 K": {"pure": 97.6, "with_defects": 31.9}, "at 400 K": {"pure": 34.2, "with_defects": 17.6}, "at 600 K": {"pure": 18.5, "with_defects": 12.0}, "with boundaries that limit free paths to 20 nm, at 300 K": {"pure": 4.65, "with_defects": 3.21}, "with boundaries that limit free paths to 100 nm, at 300 K": {"pure": 12.4, "with_defects": 6.5}, "with boundaries that limit free paths to 1000 nm, at 300 K": {"pure": 30.6, "with_defects": 12.9}}, "below_which_half_of_the_heat_is_carried_by_relaxation_times_at_300_K": {"frequency_THz": {"pure": 1.4}, "free_path_nm": {"pure": 630}}, "mean_scattering_rates_of_phonons_at_300_K_per_ns": {"0.5 THz": {"by_the_defects": 0.077, "by_their_mass_alone": 0.045, "by_their_bonds_alone": 0.028, "in_the_pure_crystal": 1.5}, "1 THz": {"by_the_defects": 2.1, "by_their_mass_alone": 0.8, "by_their_bonds_alone": 1.2, "in_the_pure_crystal": 4.5}, "1.5 THz": {"by_the_defects": 25, "by_their_mass_alone": 5.5, "by_their_bonds_alone": 22, "in_the_pure_crystal": 9.6}, "2 THz": {"by_the_defects": 65, "by_their_mass_alone": 27, "by_their_bonds_alone": 66, "in_the_pure_crystal": 27}}}, "lowest_resonance": "none up to 2.9 THz, below which over 90% of the pure crystal's heat is carried", "the_guest's_neighbours": [{"to": "4 P", "distance_Å": 1.99, "stretching_constant_eV_per_Å2": 3.8}], "In's_neighbours_in_the_pure_crystal": [{"to": "4 P", "distance_Å": 2.57, "stretching_constant_eV_per_Å2": 5.6}], "principal_stiffnesses_against_moving_that_atom_alone_eV_per_Å2": {"C": [10.7, 10.7, 10.7], "In in the pure crystal": [8.9, 8.9, 8.9]}}}, "agreement": "At 300 K, 1e20 of these defects per cm³ lower the mean conductivity by 60% in r²SCAN, 61% in HSE06 and 57% in PBEsol. So the methods agree closely on the added resistivity, whose largest value is 1.14 times the smallest. Beside that of the In that it replaces, the guest's mean stiffness is 16% higher in r²SCAN, 30% higher in HSE06 and 21% higher in PBEsol. In every method the changes of mass and of the bonds scatter about equally. The lowest resonance is at 3.1 THz in r²SCAN and 3.2 THz in HSE06, but PBEsol has none in the range that was searched.", "structure": {"host": {"cell_in_Å": {"r²SCAN": {"a": 5.947}, "HSE06": {"a": 5.922}, "PBEsol": {"a": 5.932}}, "sites_in_r²SCAN": [["In", "4a", 0.0, 0.0, 0.0], ["P", "4c", 0.25, 0.25, 0.25]], "starting_structure": "a measured one from the Crystallography Open Database"}, "the_guest's_place_in_r²SCAN_as_fractions_of_the_cell": [0.0, 0.001, 0.0], "nearby_atoms_in_r²SCAN_in_Å_from_the_guest_with_x_along_a_and_y_in_the_plane_of_a_and_b": [["C", 0.0, 0.0, 0.0], ["P", 1.15, 1.15, 1.15], ["P", -1.15, -1.15, 1.15], ["P", -1.15, 1.15, -1.15], ["P", 1.15, -1.15, -1.15], ["In", 2.86, 2.86, -0.04], ["In", 0.04, 2.86, -2.86], ["In", 2.86, 0.04, -2.86], ["In", -2.86, -2.86, -0.04], ["In", -2.86, -0.05, -2.86], ["In", 2.86, -0.05, 2.86], ["In", 0.04, -2.86, 2.86], ["In", 2.86, -2.86, 0.05], ["In", -0.05, -2.86, -2.86], ["In", -2.86, 2.86, 0.05], ["In", -2.86, 0.04, 2.86], ["In", -0.05, 2.86, 2.86]]}, "notes": {"on all the methods": ["These values are for this defect alone, spread at random, with no clusters or precipitates. The higher concentrations may be far more than the crystal can dissolve.", "A charged defect comes with free carriers or with other defects that balance its charge, and their own scattering is left out, as is any heat that carriers conduct. For a shallow dopant, the free carriers can scatter more than the dopant does.", "The charge's pull on the ions is included only within the supercell. In 16 tests in r²SCAN, carrying it on to 11 Å by Coulomb's law typically raised the added resistivity by about 10% (from −4 to +21%), so it's probably a little low here, unless other charges screen that pull. The rates at the lowest frequencies typically rose by half, and at most nearly threefold, while some others fell. In 56 more tests it moved the lowest resonance by over 10% in about a tenth, and at most by a factor of two.", "Spin–orbit coupling is left out.", "In r²SCAN, the added resistivity at 1e20 per cm³ changes by 1.8% without the finest mesh of wavevectors, by relaxation times.", "The pure crystal's own force constants and scattering rates were calculated once beforehand, in 161 core-hours, which the runs below leave out.", "VASP prints its BRMIX warning once in a charged cell's first, rough run, since that starts from neutral atoms' density. That one is harmless."]}, "run_times": ["r²SCAN relaxation in VASP, 2 runs (64 to 216 atoms): 636 to 1,492 s each on 32 vCPUs (AMD EPYC).", "r²SCAN relaxation in VASP (64 atoms): 111 s on 16 vCPUs (AMD EPYC).", "r²SCAN force constants in VASP (64 atoms): 896 s on 16 vCPUs (Intel Xeon).", "the change in the force constants, and the supercell's stability, 4 runs: 1 to 3 s each on 4 vCPUs (AMD EPYC).", "r²SCAN force constants in VASP, 3 runs (216 atoms): 1,972 to 2,096 s each on 32 vCPUs (AMD EPYC).", "the T-matrix, and the Boltzmann equation in phono3py, 3 runs: 313 to 509 s each on 16 vCPUs (AMD EPYC, Intel Xeon).", "the scattering's phase shifts, for any resonances, 3 runs: 68 to 87 s each on 16 vCPUs (AMD EPYC).", "HSE06 relaxation in VASP (64 atoms): 548 s on 16 vCPUs (Intel Xeon).", "HSE06 force constants in VASP (64 atoms): 1,479 s on 16 vCPUs (Intel Xeon).", "PBEsol relaxation in VASP (64 atoms): 107 s on 16 vCPUs (AMD EPYC).", "PBEsol force constants in VASP (64 atoms): 193 s on 16 vCPUs (AMD EPYC)."]}